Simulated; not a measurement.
{"film": "hydrogenated amorphous silicon carbonitride (SiCN:H) with 21% H", "guest": "Ca", "method": "Plane-wave PAW DFT in our DFT code, at Γ, in fixed periodic cells with one added atom of the guest. Many starts were proposed by a learned potential, and r²SCAN found every structure here, with a cutoff of 330 eV, coarse grids and a held total spin. Energies are single points at those structures, with a free spin and the program's search for lower electronic states, in r²SCAN, r²SCAN+rVV10 and PBEsol at 570 eV, and in HSE06 and DD-PBE0 at 510 eV. (The cutoffs are smooth, and the program's warnings quote their upper ends, 10% higher.) Another method may prefer another site, spin or path than r²SCAN's. DD-PBE0 is PBE0 with 1/ε∞ of exact exchange, here 0.23. A full shell with a wide gap was tested for a magnetic state only in r²SCAN. There is no spin–orbit coupling, and no thermal or zero-point term. A cell's highest filled and lowest empty Kohn–Sham levels are given where they lie at the guest, shifted for its images, which can put them outside the gap.", "cells": "The film is modelled by 5 periodic cells, with no surface, which were chosen from 12 for a low energy and a wide gap. Each was built from chosen groups, with no dangling bond, by Wooten, Winer and Weaire's bond switching on our own rough springs, at a chosen 2.35 g/cm³, so its chemistry is assumed, and a deposited film has more defects. The learned potential PET-MAD-S 1.6 then relaxed each, with or without a brief anneal, and kept whichever of 60 or more local disturbances lowered it, and r²SCAN+rVV10 relaxed it to zero stress. This record uses 2 of them. Once relaxed, the first has one twofold N.", "check_against_measurements": "We found no measured energy of solution or charge level to check these against. Ten ions' bonds in silica, two silicate glasses and As₂Se₃ were a mean of 3.7% from those in X-ray absorption, and mostly too long, which missed our mark of 3%. The measured ions have compensating charges nearby, which these lack, and six are in a glass of another composition.", "known_errors": "Cells scatter by a median 0.14 eV, and in 10 trials another seed's first search moved the stablest energy by a mean of 0.15 eV (each about 6% of a typical one), and at worst by 0.65 eV. In cells four times as large, 9 energies at charge +1 moved by a mean of 0.02 eV (about 1%), 16 at +2 by 0.10 eV (2%), and 10 at higher charges by 0.25 eV (5%), and at worst by 0.53 eV. About a tenth of charged sites have a potential that is centred away from the guest, and can be further off. VASP's r²SCAN, at the same structures, differed from 21 energies of solution by a mean of 0.04 eV (1.5%). A search twice as hard found a site over 0.1 eV lower for 16 of 81 charges, and ended that much higher for 3. Real films have rarer and deeper sites, and other defects, than a few small cells do, and their density may differ.", "film_alone": {"atoms_in_a_cell": {"Si": 46, "N": 32, "C": 26, "H": 28}, "density_g_per_cm3": 2.51, "r²SCAN_permittivity_at_Γ_as_a_median_of_three_cells": {"static": 7.48, "optical": 4.29}, "gap_at_Γ_eV": {"r²SCAN": 3.16, "r²SCAN+rVV10": 3.14, "PBEsol": 2.68, "HSE06": 3.91, "DD-PBE0": 4.5}, "flaws_summed_over_these_cells": {"N with 2 bonds": 1, "C with 5 bonds": 1, "Si with 5 bonds": 1, "N with 4 bonds": 1}}, "definitions": "An energy of solution is that of moving one atom from its own crystal (fcc Ca, relaxed in each semilocal method on a dense mesh), or from the vacuum, to the lowest site found in a cell. Any electrons go to or from the middle of that method's gap. A real contact sets another Fermi level, and each eV higher adds the charge × 1 eV, so a negative energy needn't mean that the metal dissolves. A charge is the whole cell's, and needn't be the guest's oxidation state. Its images are corrected by Kumagai and Oba's scheme. Charges from 0 to +2 were tried. A learned potential relaxed over 100 starts in a cell, in its voids and its bonds, and at each charge r²SCAN relaxed the lowest few and some others. In cell 2 r²SCAN also started from low sites found there for Sr. The guest replaces no atom, so a slow reaction with the film could end lower. A charge has values only if r²SCAN leaves no loose electron, hole or spin in the film in at least half of the cells, though the film's own bonds may take up or give a pair of electrons. A level under 0 or over the gap lies in a band. Two of the film's atoms count as bonded up to 0.33 Å over their covalent radii's sum, unless both are Si, Ge, B or P and they share two or more N, O or C neighbours. A bond is listed as broken or made only if their distance also changes by over 0.5 Å, and a metal's contacts with metals, Si or Ge aren't listed.", "stablest_charge_at_mid-gap": {"r²SCAN": "0", "r²SCAN+rVV10": "0", "PBEsol": "0", "HSE06": "0", "DD-PBE0": "0"}, "its_mean_energy_of_solution_eV": {"from_its_crystal": {"r²SCAN": -3.51, "r²SCAN+rVV10": -3.61, "PBEsol": -2.83}, "from_the_free_atom": {"r²SCAN": -5.62, "r²SCAN+rVV10": -5.84, "PBEsol": -4.94, "HSE06": -5.08, "DD-PBE0": -5.06}}, "mean_charge_levels_over_the_valence_edge_eV": {"r²SCAN": {"+2/0": 0.17}, "r²SCAN+rVV10": {"+2/0": 0.18}, "PBEsol": {"+2/0": 0.14}, "HSE06": {"+2/0": 0.72}, "DD-PBE0": {"+2/0": 1.01}}, "methods_agree_on": {"the_stablest_charge": true, "the_sign_from_its_crystal": true, "the_sign_from_the_free_atom": true}, "by_charge": {"0": {"mean_from_its_crystal_eV": {"r²SCAN": -3.51, "r²SCAN+rVV10": -3.61, "PBEsol": -2.83}, "mean_from_the_free_atom_eV": {"r²SCAN": -5.62, "r²SCAN+rVV10": -5.84, "PBEsol": -4.94, "HSE06": -5.08, "DD-PBE0": -5.06}, "r²SCAN_lowest_sites": {"cell 1": {"from_its_crystal_eV": -3.63, "film's_bonds_changed": {"broken": {"Si–C": 3, "Si–N": 7, "C–H": 1}, "made": {"Si–Si": 1, "Si–N": 6, "Si–C": 1, "C–H": 1}}, "neighbours_Å": "N 2.27, N 2.44, N 2.47, H 2.56, N 2.59, N 2.67, N 2.95", "cell's_moment_μB": 0, "highest_filled_level": {"over_the_film's_valence_edge_eV": 0.11, "share_on_the_guest": 0.0}, "atoms_within_3.6_Å_of_the_guest_xyz": "N -0.07 -0.63 -2.18; N -1.77 1.13 -1.24; N 2.45 0.03 -0.37; H -1.32 -1.94 -1.03; N -0.37 2.47 0.70; N 1.01 -2.47 0.01; Si 2.41 -1.45 0.31; N -0.62 -1.69 2.33; Si -1.29 0.35 -2.71; H -1.41 -2.03 1.79; Si -1.37 2.67 -0.70; H 1.21 0.33 2.90; Si 0.96 -2.50 1.89; C -2.17 -2.62 -1.03"}, "cell 2": {"from_its_crystal_eV": -3.4, "film's_bonds_changed": {"broken": {"Si–N": 2, "Si–C": 1, "C–H": 1}, "made": {"Si–H": 1, "Si–C": 1}}, "neighbours_Å": "N 2.37, N 2.44, H 2.45, H 2.47, H 2.48, N 2.50, N 2.63", "guest's_Bader_charge_e": 1.57, "cell's_moment_μB": 0, "atoms_within_3.6_Å_of_the_guest_xyz": "N 0.62 -2.20 0.62; N -1.35 -1.80 -0.94; H 0.75 -0.32 2.31; H 2.42 0.21 -0.45; H 0.24 1.76 -1.74; N 2.13 -0.35 -1.25; N -1.87 1.85 -0.12; N 1.21 1.95 -1.48; H -1.74 2.09 0.87; Si 0.98 -1.84 2.18; Si -1.07 -1.22 -2.57; N -0.86 0.49 -3.00; Si -0.53 -3.12 -0.13; Si 2.14 0.85 -2.53"}}}, "+2": {"mean_from_its_crystal_eV": {"r²SCAN": -0.69, "r²SCAN+rVV10": -0.83, "PBEsol": -0.42}, "mean_from_the_free_atom_eV": {"r²SCAN": -2.79, "r²SCAN+rVV10": -3.07, "PBEsol": -2.53, "HSE06": -2.6, "DD-PBE0": -2.59}, "r²SCAN_lowest_sites": {"cell 1": {"from_its_crystal_eV": 0.09, "charge_correction_in_that_eV": 1.05, "film's_bonds_changed": {"broken": {"Si–C": 3, "Si–N": 7, "C–H": 1}, "made": {"Si–Si": 1, "Si–N": 6, "Si–C": 2, "C–H": 1}}, "neighbours_Å": "N 2.31, N 2.40, N 2.45, H 2.56, N 2.56, N 2.81, N 2.88", "cell's_moment_μB": 0, "lowest_empty_level": {"over_the_film's_valence_edge_eV": 1.55, "share_on_the_guest": 0.01}, "atoms_within_3.6_Å_of_the_guest_xyz": "N 0.10 -0.59 -2.23; N -1.67 1.12 -1.31; N 2.44 -0.14 0.15; H -1.12 -1.96 -1.19; N -0.26 2.47 0.62; N -0.57 -1.64 2.21; N 1.12 -2.65 -0.09; H -1.40 -2.02 1.74; Si -1.14 0.37 -2.79; Si -1.26 2.67 -0.78; Si 0.96 -2.39 1.73; Si 2.62 -1.82 -0.01; H 1.35 0.43 2.86; C 2.51 -1.29 1.64; C -1.99 -2.63 -1.16; H -2.38 -2.67 -0.14"}, "cell 2": {"from_its_crystal_eV": -1.47, "charge_correction_in_that_eV": 0.85, "film's_bonds_changed": {"broken": {"Si–C": 1, "Si–N": 1}, "made": {"Si–C": 1}}, "neighbours_Å": "N 2.47, N 2.48, H 2.48, N 2.50, N 2.57, H 2.62, N 2.71, N 2.97", "guest's_Bader_charge_e": 1.6, "cell's_moment_μB": 0, "atoms_within_3.6_Å_of_the_guest_xyz": "N -1.35 -1.92 -0.77; N 2.18 -0.41 -1.11; H 2.47 0.07 -0.26; N 0.64 -2.29 0.75; N -1.86 1.78 0.00; H 0.80 -0.40 2.47; N 1.46 1.96 -1.17; H -1.70 2.02 0.99; H 2.17 1.94 -0.43; Si -1.09 -1.33 -2.41; N -0.86 0.41 -2.82; Si 0.97 -1.92 2.31; Si -0.52 -3.23 0.02; Si 2.17 0.83 -2.37; Si -3.43 0.83 -0.05"}}}}, "charges_with_no_value": {"+1": "In r²SCAN much of the spin lies in the film, away from the guest, in most or all of the cells."}, "doubts": ["Some of these results are doubtful; see the notes after them."], "notes_on_the_results": {"doubts": ["No lower charge than the stablest was tried.", "At charge 0 in cell 1, the guest binds to or undoes a flaw of the cell's own (C with 5 bonds, N with 2 bonds), which may hold some of the charge, and may be rarer in a real film.", "At charge 0 in cell 1, the film ends 2.48 eV lower in r²SCAN once the guest is taken out again, and that gain isn't counted.", "At charge 0 in cell 2, the guest binds to or undoes a flaw of the cell's own (N with 4 bonds), which may hold some of the charge, and may be rarer in a real film.", "At charge 0, the cells' sites rank quite differently in PBEsol than in r²SCAN, so the mean there is probably too high, and its levels unsure.", "At charge +2 in cell 1, the guest binds to or undoes a flaw of the cell's own (C with 5 bonds, N with 2 bonds), which may hold some of the charge, and may be rarer in a real film.", "At charge +2 in cell 1, the film is close to its structure at another charge, which ends 2.48 eV lower in r²SCAN once the guest is taken out, and that gain isn't counted here either.", "At charge +2, the cells' sites rank quite differently in PBEsol than in r²SCAN, so the mean there is probably too high, and its levels unsure."]}, "run_times": ["the guest's starting places, by geometry alone, 2 runs: 17 to 18 s each on 4 vCPUs (Intel Xeon).", "relaxations with a learned potential, and not DFT, 12 runs (133 atoms): 7 to 33 s each on one shared H100.", "relaxations at each charge, in r²SCAN at the searches' cutoff, in our DFT code, 2 runs (133 atoms): 796 to 1,151 s each on 8 vCPUs (AMD EPYC).", "relaxations at each charge, in r²SCAN at the searches' cutoff, in our DFT code, 4 runs (133 atoms): 22 to 86 s each on 4 vCPUs (AMD EPYC 9755).", "single points in r²SCAN, then r²SCAN+rVV10, then PBEsol, with the search for lower states, in our DFT code, 6 runs (132 to 133 atoms): 62 to 93 s each on 8 vCPUs (AMD EPYC, AMD EPYC 9755).", "single points in HSE06, then DD-PBE0, with the search for lower states, in our DFT code, 2 runs (132 atoms): 12 s each on one H200.", "relaxations of the film with the guest taken out, in r²SCAN at the searches' cutoff, in our DFT code, 2 runs (132 atoms): 120 to 233 s each on 4 vCPUs (AMD EPYC 9755).", "single points in r²SCAN, with the search for lower states, in our DFT code, 2 runs (132 atoms): 241 to 285 s each on 8 vCPUs (AMD EPYC 9755, Intel Xeon 6975P-C).", "single points in HSE06, then DD-PBE0, with the search for lower states, in our DFT code, 4 runs (133 atoms): 14 to 20 s each on one H100.", "the free atom in r²SCAN, in our DFT code (1 atoms): 54 s on 8 vCPUs (AMD EPYC).", "the free atom in r²SCAN+rVV10, in our DFT code (1 atoms): 56 s on 8 vCPUs (AMD EPYC).", "the free atom in PBEsol, in our DFT code (1 atoms): 7 s on 8 vCPUs (AMD EPYC).", "the free atom in HSE06, in our DFT code (1 atoms): 33 s on 8 vCPUs (AMD EPYC).", "the free atom in DD-PBE0, in our DFT code (1 atoms): 67 s on 8 vCPUs (Intel Xeon).", "the guest's own crystal, relaxed in r²SCAN, in our DFT code (1 atoms): 35 s on 8 vCPUs (AMD EPYC).", "the guest's own crystal, relaxed in r²SCAN+rVV10, in our DFT code (1 atoms): 47 s on 8 vCPUs (AMD EPYC).", "the guest's own crystal, relaxed in PBEsol, in our DFT code (1 atoms): 14 s on 8 vCPUs (AMD EPYC)."]}